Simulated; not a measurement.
{"reaction": "MgCp2(C2H4) → MgCp2 + C2H4", "what": "Loss of C2H4 from bis(cyclopentadienyl)(ethylene)magnesium as a neutral molecule, in the gas", "ligands": {"Cp": "cyclopentadienyl", "C2H4": "ethylene"}, "about": "Each species is calculated as one uncharged molecule in vacuum, in its lowest form found, whatever its form in a real solid, liquid or vapour. Molecules are chosen to fill series, and some have never been made.", "series": ["Loss of L from MgCp2L as a neutral molecule, in the gas"], "method": {"program": "The DFT code, in Gaussian basis sets, with all electrons and scalar relativity (X2C).", "structures": "Shapes, conformers and spins were searched with the learned potential OrbMol-v2. The lowest few of each spin were then relaxed in PBE0-D3(BJ), which also gave the harmonic vibrations. That used x2c-TZVPPall on C and H, and the energies' basis on other atoms.", "energies": "Single points on those structures, each with a search for lower electronic states, in x2c-TZVPPall (quadruple zeta from K on) with added diffuse functions, and with no counterpoise correction. Open shells are unrestricted, and so is a singlet where that lowers it. Each species has the spin that is lowest in ωB97M-V, which is the main method. ωB97M(2) is a double hybrid.", "CCSD(T)": "On restricted Hartree–Fock orbitals, in x2c-TZVPPall, plus MP2's change on going to x2c-QZVPPall with added diffuse functions. Hf to Hg instead have cc-pwCVTZ-PP and cc-pwCVQZ-PP, with core potentials. The valence is correlated, with any shells just under it, and the rest is frozen. It isn't extrapolated to a complete basis.", "thermal_terms": "An ideal gas at 1 bar, of rigid rotors with PBE0-D3(BJ)'s unscaled harmonic vibrations. The entropy of modes under about 100 cm⁻¹ is damped by Grimme's formula. Only one conformer counts, so entropies and free energies of floppy molecules are rough. All the methods share these terms, and the spin–orbit shift.", "charges_and_bond_orders": "Intrinsic charges and spin populations come from the DFT code's own form of intrinsic atomic orbitals, and bond orders are Wiberg–Mayer indices in similar orbitals.", "spin_orbit_coupling": "Only degenerate radicals' first-order lowering is counted, from their PBE0 orbitals, or for a free atom from the DFT code's built-in PBE atom."}, "check_against_measurements": "This reaction counts as unchecked, as the check had too few cases like it. On 25 measured binding enthalpies of neutral ligands (mostly CO on transition metals, and amines and ethers on group 13), ωB97M-V is off by a mean of 13 kJ/mol (12%), and misses the marks that were set beforehand.", "check_of_the_search": "Of 139 random reactions that were searched again, with 2.5 times the effort and other random starts, 0 of 263 species and 2 of 32 saddles came out over 4 kJ/mol lower. The largest fall in a barrier was 41 kJ/mol (13%). The reaction enthalpies moved by a mean of 0.1 kJ/mol (0.04%). That leaves out 1 whose repeat hadn't ended.", "products_less_reactants": {"enthalpy_at_298_K_kJ_per_mol": {"ωB97M-V": 4.7, "PBE0-D3(BJ)": 5.9, "r²SCAN-D4": 4.1, "ωB97M(2)": 4.1, "CCSD(T)": 5.1}, "agreement": "The 5 values agree on its sign. They span 2 kJ/mol, or 39% of ωB97M-V's.", "its_parts_kJ_per_mol": {"ωB97M-V electronic energy": 9.9, "spin–orbit shift": 0.0, "PBE0-D3(BJ) zero-point energy": -2.3, "heating to 298 K": -2.9}, "PBE0-D3(BJ)_entropy_at_298_K_J_per_mol_K": 104, "ωB97M-V_Gibbs_energy_at_1_bar_kJ_per_mol": {"298 K": -26, "500 K": -52, "700 K": -78}, "D3(BJ)_dispersion's_part_of_PBE0's_value_kJ_per_mol": 10.3}, "the_broken_bond_in_PBE0-D3(BJ)": {"ligand": "C2H4", "binds": "not bonded to the centre", "distances_Å": {"Mg–C": [4.429, 4.429]}, "sum_of_those_bonds'_orders": 0.0, "ligand's_intrinsic_charge_e": 0.0, "ligand's_Bader_charge_e": 0.0, "electronic_energy_to_part_the_unrelaxed_fragments_kJ_per_mol": 11, "their_relaxation_afterwards_kJ_per_mol": {"the rest": 0, "the ligand": 0}}, "ceilings_on_the_rate": {"method": "A rough ceiling, as no path was searched: the equilibrium constant, times the rate at which the two products would rejoin if every collision of hard spheres 5 Å across did so, and at most kT/h. A barrier to rejoining, a change of spin or the need to line up makes the real rate lower, perhaps by powers of ten. It's the forward rate alone, in the high-pressure limit, so a small molecule at a reactor's pressure can be far slower, and a surface far faster. The rates aren't checked against measurements, and an error of 10 kJ/mol changes one 8-fold at 300 °C. The methods share their entropies, whose error can be tenfold too, and isn't in the spread.", "200 °C": "In every method it's at the cap that kT/h sets, 10^13.0 per s, so the energies don't limit it.", "300 °C": "In every method it's at the cap that kT/h sets, 10^13.1 per s, so the energies don't limit it.", "400 °C": "In every method it's at the cap that kT/h sets, 10^13.1 per s, so the energies don't limit it."}, "species": [{"species": "MgCp2(C2H4)", "name": "bis(cyclopentadienyl)(ethylene)magnesium", "formula": "C12H14Mg", "spin": "singlet", "starts_relaxed": {"by the learned potential": 64, "by DFT, until clearly higher": 5}, "in_PBE0-D3(BJ)": {"bonds_to_the_centre": [{"ligand": "Cp", "count": 2, "binds": "by 5 of its 5 possible donor atoms", "distances_Å": {"Mg–C": [2.322, 2.323, 2.324, 2.324, 2.325]}, "sum_of_those_bonds'_orders": 0.32, "ligand's_intrinsic_charge_e": -0.89}, {"ligand": "C2H4", "count": 1, "binds": "not bonded to the centre", "distances_Å": {"Mg–C": [4.429, 4.429]}, "sum_of_those_bonds'_orders": 0.0, "ligand's_intrinsic_charge_e": 0.0}], "angles_degrees": {"Cp–Mg–Cp": [180]}, "centre's_charge_e": {"intrinsic": 1.79, "Bader": 1.71}, "dipole_moment_D": 0.11, "highest_filled_level_eV": -6.36, "orbital_gap_eV": 6.08, "zero_point_energy_kJ_per_mol": 576.1, "entropy_at_298_K_J_per_mol_K": 505, "strongest_harmonic_infrared_bands_[cm⁻¹,km/mol]": [[501, 80], [800, 532], [982, 89], [1035, 89], [3248, 31]], "atoms_Å": "Mg 0.000 0.000 0.000; C 1.039 1.182 -1.709; C 1.232 1.902 -0.507; C 2.012 1.103 0.360; C 2.302 -0.111 -0.304; C 1.700 -0.062 -1.583; H 0.495 1.528 -2.575; H 0.859 2.893 -0.294; H 2.341 1.377 1.352; H 2.891 -0.928 0.087; H 1.754 -0.830 -2.341; C -2.296 0.140 0.327; C -1.685 0.058 1.600; C -1.042 -1.199 1.695; C -1.257 -1.894 0.483; C -2.032 -1.066 -0.363; H -2.873 0.972 -0.047; H -1.715 0.816 2.368; H -0.501 -1.570 2.553; H -0.902 -2.887 0.252; H -2.374 -1.317 -1.356; C 2.030 -3.808 0.999; C 2.003 -3.937 -0.317; H 1.614 -2.935 1.491; H 2.465 -4.567 1.638; H 1.567 -3.174 -0.952; H 2.416 -4.808 -0.813"}}, {"species": "MgCp2", "name": "bis(cyclopentadienyl)magnesium", "formula": "C10H10Mg", "spin": "singlet", "starts_relaxed": {"by the learned potential": 32, "by DFT, until clearly higher": 1}, "in_PBE0-D3(BJ)": {"bonds_to_the_centre": [{"ligand": "Cp", "count": 2, "binds": "by 5 of its 5 possible donor atoms", "distances_Å": {"Mg–C": [2.323, 2.323, 2.323, 2.324, 2.324]}, "sum_of_those_bonds'_orders": 0.31, "ligand's_intrinsic_charge_e": -0.9}], "angles_degrees": {"Cp–Mg–Cp": [180]}, "centre's_charge_e": {"intrinsic": 1.79, "Bader": 1.71}, "dipole_moment_D": 0.01, "highest_filled_level_eV": -6.36, "orbital_gap_eV": 6.09, "zero_point_energy_kJ_per_mol": 439.6, "entropy_at_298_K_J_per_mol_K": 390, "strongest_harmonic_infrared_bands_[cm⁻¹,km/mol]": [[502, 90], [797, 558], [1035, 85], [1154, 8], [3247, 12]], "atoms_Å": "Mg 0.000 0.000 0.000; C 0.705 0.125 -2.211; C 1.065 1.336 -1.575; C -0.123 1.995 -1.184; C -1.218 1.192 -1.578; C -0.707 0.036 -2.212; H 1.387 -0.598 -2.632; H 2.071 1.699 -1.426; H -0.184 2.951 -0.685; H -2.263 1.426 -1.433; H -1.291 -0.767 -2.636; C 0.603 0.013 2.243; C 1.249 -1.086 1.632; C 0.253 -1.985 1.184; C -1.008 -1.440 1.519; C -0.792 -0.205 2.173; H 1.090 0.864 2.696; H 2.316 -1.222 1.536; H 0.426 -2.927 0.686; H -1.968 -1.894 1.321; H -1.558 0.448 2.564"}}, {"species": "C2H4", "name": "ethylene", "formula": "C2H4", "smiles": "C=C", "spin": "singlet"}], "notes_on_the_results": {"remarks": ["In the lowest form found, C2H4 is only loosely held, over 1.3 times the sum of the covalent radii from the centre."]}, "run_times": ["search over shapes, conformers and spins, with the learned potential OrbMol-v2, 3 runs (6 to 27 atoms): 14 to 405 s each on 4 vCPUs (AMD EPYC).", "PBE0-D3(BJ) relaxations and vibrations, in the DFT code (27 atoms): 342 s on 16 vCPUs (AMD EPYC).", "single points in four functionals, with PBE0's charges and bond orders, in the DFT code (27 atoms): 129 s on 16 vCPUs (AMD EPYC).", "PBE0-D3(BJ) relaxations and vibrations, in the DFT code (21 atoms): 76 s on 8 vCPUs (AMD EPYC).", "single points in four functionals, with PBE0's charges and bond orders, in the DFT code (21 atoms): 90 s on 8 vCPUs (AMD EPYC).", "PBE0-D3(BJ) relaxations and vibrations, in the DFT code (6 atoms): 10 s on 4 vCPUs (AMD EPYC).", "single points in four functionals, with PBE0's charges and bond orders, in the DFT code (6 atoms): 17 s on 4 vCPUs (AMD EPYC).", "CCSD(T) in a triple-zeta basis, and MP2 in a quadruple-zeta one, in the DFT code (27 atoms): 38 s on one H200.", "CCSD(T) in a triple-zeta basis, and MP2 in a quadruple-zeta one, in the DFT code (21 atoms): 328 s on 32 vCPUs (AMD EPYC).", "CCSD(T) in a triple-zeta basis, and MP2 in a quadruple-zeta one, in the DFT code (6 atoms): 5 s on 4 vCPUs (AMD EPYC).", "PBE0-D3(BJ) single points of the two unrelaxed fragments, in the DFT code (21 atoms): 16 s on 8 vCPUs (AMD EPYC)."]}